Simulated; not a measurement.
{"formula": "Mg12Ga6Sn", "space_group": "R-3", "property": "orbital make-up of the electronic states", "method": {"name": "r²SCAN, with Löwdin's projections of the states", "program": "our DFT code", "known_error": "In our tests on 61 crystals, our DFT code and VASP agreed within 0.05 eV on a centre and 1 point on a share nine times in ten, but another choice of orbitals often changes a share by 10 to 60% of itself, and typically moves a centre by 0.1 eV, or by 0.3 for an early metal's d and 0.7 for a metal's p."}, "notes": ["Our DFT code projects the states on free atoms' orbitals, made orthogonal by Löwdin's method, and our own script averages over energy, so counts and shares are approximate.", "A shell's centre is the mean energy of the middle 80% of its filled states, over all its element's atoms, and its marks are the means around their 10% and 90% points. Its count includes its share of the bonds, so a formally empty shell has one too.", "Energies are from the Fermi level, and states are counted down to −17 eV. A shell may have gaps between its marks, so its centre is a mean and needn't be a level. Weight in a distant band can pull a mark far out, and the centre too.", "Densities of states are of both spins, and are converged to about 5%, except beside narrow peaks and in dips. Those at the Fermi level are averaged over about 0.1 eV, so beside a steep edge they take in its tail.", "These states are calculated without spin–orbit coupling, which would split Sn 5p."], "caution": "Some of these results are doubtful; see the notes after them.", "values": {"filled_shells": {"Ga 4s": {"electrons_per_atom": 1.6, "centre_eV": -5.93, "lower_mark_eV": -8.7, "upper_mark_eV": -1.6}, "Ga 4p": {"electrons_per_atom": 3.0, "centre_eV": -2.89, "lower_mark_eV": -6.5, "upper_mark_eV": -0.6}, "Sn 5s": {"electrons_per_atom": 1.8, "centre_eV": -7.68, "lower_mark_eV": -9.2, "upper_mark_eV": -3.1}, "Sn 5p": {"electrons_per_atom": 4.1, "centre_eV": -2.95, "lower_mark_eV": -5.2, "upper_mark_eV": -0.9}}, "states_at_the_fermi_level_per_eV_per_atom": 0.35, "mean_states_per_eV_per_atom_in_ranges_from_the_fermi_level": {"−1.5 to 0 eV": 0.35, "−0.3 to 0 eV": 0.33, "0 to 0.3 eV": 0.37, "0 to 1.5 eV": 0.38}, "shares_at_the_fermi_level_percent": {"Ga 4p": 41, "Ga 4s": 9, "Sn 5p": 5, "Sn 5s": 1, "the rest": 43}, "states_at_the_fermi_level_per_eV_per_atom_of_its_element": {"Ga 4s": 0.1, "Ga 4p": 0.46, "Sn 5s": 0.063, "Sn 5p": 0.34}}, "structure": {"cell": {"a": 13.224, "c": 7.549}, "sites": [["Mg", "18f", 0.0031, 0.1384, 0.661], ["Mg", "18f", 0.0626, 0.5643, 0.6713], ["Ga", "18f", 0.0233, 0.274, 0.3332], ["Sn", "3a", 0, 0, 0]], "relaxed_in": "r²SCAN", "starting_structure": "a calculated one from the Alexandria database"}, "ground_state": {"method": "r²SCAN", "program": "our DFT code", "energy_above_hull_meV_per_atom": 93, "magnetic_order": "none"}, "notes_on_the_results": {"notes": ["Within 1.5 eV of the Fermi level the density of states, per eV and atom and averaged over about 0.1 eV, is highest (0.44) at +1.10 eV. Within 1.5 eV of the Fermi level it is lowest (0.33) at −1.25 eV.", "The rest of the states lies in shells that aren't named, such as most elements' outer s, or in no orbital, as between the atoms. At the Fermi level it is so large that the named shells are a poor description. Most metals' empty p shells aren't projected on, so their neighbours' counts and shares take in part of that weight."]}, "run_times": {"this_property": ["Our DFT code, r²SCAN single point with density of states (19 atoms, 6×6×6 k-mesh, 11×11×11 k-mesh for the density of states): 1.8 min on 16 vCPUs (Intel Xeon)."]}}